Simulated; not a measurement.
{"formula": "Tl2ZnBr4", "space_group": "P2_1/m", "property": "spin–orbit splittings at the band edges", "method": {"name": "r²SCAN with spin–orbit coupling", "program": "dft", "known_error": "In our tests on 11 semiconductors with no atom heavier than tellurium, r²SCAN's split-off energies were typically 5% under the measured ones (in Carrier and Wei, arXiv:cond-mat/0403409), while its gaps are usually too narrow, and its spin splittings have had only one test against measurement (Sakano et al., arXiv:1205.3005)."}, "notes": ["The bands, and so the gap, were made self-consistent with spin–orbit coupling, with no atom moved.", "The crystal has an inversion, which with time reversal keeps every level twofold, so no band's spins are split.", "Coordinates of k are in the reciprocal axes of the conventional cell.", "The remaining notes are on the crystal's structure and ground state.", "Without spin–orbit coupling, the gap in r²SCAN+rVV10 of a halide of Tl or Pb is typically about 10% too narrow.", "With spin–orbit coupling a gap in r²SCAN+rVV10 is usually too narrow, so it needn't be nearer the real one than the gap without."], "structure": {"cell": {"a": 6.902, "b": 7.271, "c": 9.389, "beta": 109.89}, "sites": [["Tl", "2e", 0.1953, 0.25, 0.0359], ["Tl", "2e", 0.2916, 0.25, 0.5858], ["Zn", "2e", 0.799, 0.25, 0.2169], ["Br", "2e", 0.5706, 0.25, 0.3583], ["Br", "2e", 0.6269, 0.25, 0.9463], ["Br", "4f", -0.0295, 0.0082, 0.7146]], "relaxed_in": "r²SCAN+rVV10", "starting_structure": "a calculated one from the Open Quantum Materials Database"}, "values": {"r²SCAN_gap_without_the_coupling_eV": 3.71, "r²SCAN_gap_with_the_coupling_eV": 3.33, "valence_top_at": "near k = (0.4, 0, 0.17)", "conduction_bottom_at": "near k = (0.5, 0.25, 0)", "valence_spin_splitting_meV": 0, "valence_spin_splitting_coefficient_α_eV_Å": 0, "conduction_spin_splitting_meV": 0, "conduction_spin_splitting_coefficient_α_eV_Å": 0}, "ground_state": {"method": "r²SCAN+rVV10", "program": "dft", "energy_above_hull_meV_per_atom": 0, "magnetic_order": "none"}, "notes_on_the_results": {"notes": ["Without the coupling, neither edge is a threefold level that lies clear of the other bands, so no split-off energy is given."]}, "run_times": {"this_property": ["r²SCAN single point (14 atoms, 24 k-points): 23 s on 4 vCPUs (Intel Xeon).", "r²SCAN single point (14 atoms, 90 k-points): 7 s on 16 vCPUs (Intel Xeon).", "r²SCAN single point with band energies, 3 runs (14 atoms, 24 k-points): from 6 s (bands at 56 k-points) to 12 s (bands at 77 k-points) on 16 vCPUs, summing to 29 s.", "r²SCAN single point with band energies, 2 runs (14 atoms, 24 k-points, bands at 15 k-points): 32 to 34 s each on 4 vCPUs (Intel Xeon).", "r²SCAN+SOC single point with band energies (14 atoms, 24 k-points, with a search for the band edges over many further k-points): 20 s on 16 vCPUs (Intel Xeon).", "Together these used 21 vCPU-minutes."]}}